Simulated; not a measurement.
{"formula": "LaYPS", "space_group": "R3m", "property": "relaxed structure and formation energy", "method": {"name": "r²SCAN", "program": "dft", "known_error": "On compounds other than oxides and halides in our tests, it missed measured formation enthalpies by 0.06 eV per atom and volumes by 1.6% on average. Its competing phases and elements may have used any of our builds. Put on one zero, their energies agreed within 0.13 meV per atom in nine of ten, but about one magnetic run in fifty ended in another state."}, "notes": ["A learned potential took the relaxation's first steps, and DFT finished it. No distortion of lower symmetry was looked for, except any that an order of spins or orbitals brings, so the crystal may be unstable against one.", "The hull is built from a list of measured and predicted phases of these elements, in the same method. Most of those were relaxed by a learned potential and then loosely by DFT, which in a few left the potential's cell as it was.", "In our tests the cohesive energies of 22 transition metals missed by 0.4 eV per atom on average, and a compound carries its elements' errors in proportion.", "The states at the Fermi level are averaged over about 0.1 eV.", "Our list of phases has no other structure of this formula, so none was compared."], "values": {"formation_energy_eV_per_atom": -2.155, "energy_above_hull_meV_per_atom": 24, "cohesive_energy_eV_per_atom": 5.75, "band_gap_eV": 0.0, "states_at_fermi_level_per_eV_per_atom": 0.34, "unenhanced_sommerfeld_coefficient_mJ_per_K2_per_mol_of_atoms": 0.8, "density_g_per_cm3": 4.96, "volume_Å3_per_atom": 24.32, "magnetic_order": "none", "dimensions_of_bonding": 3, "is_polar": true, "nearest_neighbours_Å": {"Y–P": 2.81, "Y–S": 2.86, "La–P": 2.93}, "neighbours": {"La": "3 P at 2.93 Å and 3 S at 3.00 Å [LaP₃S₃ octahedron, angles 86 to 93°]", "Y": "3 P at 2.81 Å and 3 S at 2.86 Å [YP₃S₃ octahedron]", "P": "3 Y at 2.81 Å and 3 La at 2.93 Å", "S": "3 Y at 2.86 Å and 3 La at 3.00 Å"}, "lowest_mixture_of_other_formulas": [{"formula": "La3PS2", "space_group": "Immm", "share_of_atoms": 0.5, "formation_energy_eV_per_atom": -2.278, "structure_is_from": "Alexandria"}, {"formula": "Y3P2S", "space_group": "Immm", "share_of_atoms": 0.5, "formation_energy_eV_per_atom": -2.08, "structure_is_from": "OQMD"}], "energy_above_that_mixture_meV_per_atom": 24}, "structure": {"cell": {"a": 4.087, "c": 20.172}, "sites": [["La", "3a", 0, 0, 0], ["Y", "3a", 0, 0, 0.4951], ["P", "3a", 0, 0, 0.7529], ["S", "3a", 0, 0, 0.2418]], "relaxed_in": "r²SCAN", "before_relaxation": {"source": "a calculated one from the Alexandria database", "space_group": "R3m", "cell": {"a": 4.085, "c": 20.167}, "sites": [["La", "3a", 0, 0, 0], ["Y", "3a", 0, 0, 0.495], ["P", "3a", 0, 0, 0.7525], ["S", "3a", 0, 0, 0.2422]]}}, "notes_on_the_results": {"notes": ["Through its 3 P and 3 S, La shares edges with 6 La and 6 Y, and corners with 6 Y. Through its 3 P and 3 S, Y shares edges with 6 La and 6 Y, and corners with 6 La.", "The formation energy is relative to double hcp La, hcp Y (ferromagnetic in r²SCAN, unlike the real metal; the moments lower that metal by about 40 meV per Y atom), black P (measured enthalpies usually start from red P or else from white P, which lies higher) and orthorhombic S₈.", "No lower state came from starting with parallel or opposed spins."]}, "run_times": {"relaxation_and_ground_state": ["The learned potential PET-MAD, first guess at the structure, which DFT may not use (4 atoms): 15 s on 4 vCPUs (AMD EPYC).", "r²SCAN single point, 6 runs: from 6 s (4 atoms, 392 k-points, light settings) to 18 s (8 atoms, 196 k-points, spin-polarised, light settings) on 4 vCPUs (AMD EPYC), summing to 64 s.", "r²SCAN single point, 2 runs (8 atoms, 196 k-points, spin-polarised, light settings): 9 to 15 s each on 16 vCPUs (AMD EPYC).", "r²SCAN relaxation (4 atoms, 500 k-points, 4 steps): 13 s on 4 vCPUs (AMD EPYC).", "r²SCAN relaxation (4 atoms, 2,048 k-points, 5 steps): 15 s on 16 vCPUs (AMD EPYC).", "r²SCAN single point with band energies (4 atoms, 500 k-points, bands at 213 k-points): 12 s on 4 vCPUs (AMD EPYC).", "Together these used 17 vCPU-minutes."]}}